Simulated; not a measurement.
{"title": "Diffusion of Rh through NbSi₂, by Si vacancies", "series": ["Guests in NbSi₂, on the Si site", "Rh in silicides, on a non-metal's site"], "method": "Plane-wave PAW DFT in our DFT code, in a neutral periodic cell of the ideal crystal, of fixed size, at 0 K, with no zero-point energy or spin–orbit coupling. The learned potential PET-OMat-S 1.0 proposed starting structures, and gives none of the values. r²SCAN relaxed them with quicker settings: a 2×2×2 k-mesh, a smearing of 0.2 eV, coarser grids, larger cores for a host's late metals, and plane waves that fade out around 390 eV. r²SCAN's energies are single points at those structures, on a 5×5×5 mesh (interpolated from a coarser one) with that cutoff at 450 eV and a search for lower electronic and magnetic states, and are extrapolated from a smearing of 0.1 eV to none. PBEsol, RPBE and optB86b-vdW gave single points on the coarse mesh, with spin only where r²SCAN has moments and with those structures stretched to each one's own lattice, and take r²SCAN's correction for the mesh.", "search": "The potential found 27 forms and tried 82 paths between them. r²SCAN then made 19 relaxations, screened the saddles that could matter by single points, and made 9 climbing-image elastic bands, from bent starts. No saddle's vibrations were calculated. The search allows one vacancy, within 5.5 Å of the guest, and at most one host atom on a wrong site, so it leaves out clusters of vacancies. This is diffusion through the perfect lattice, while in a real film grain boundaries are often much faster.", "definitions": "The migration barrier is the highest saddle of the lowest path found on which the guest can travel without end, over the defect's lowest form. The pair has to travel as a whole, so the vacancy must also get round the guest, or leave it and come back. A binding energy is positive where the two attract. The activation energies are the highest saddle over the lone guest on its site, with and without the cost of making the vacancy, and hold at low temperature while few guests are paired. But where a vacancy costs less than the binding energy, most guests on these sites are paired in equilibrium, so the one with equilibrium vacancies counts from the pair, and equals the migration barrier. Clusters aren't allowed for. A guest that prefers another sort of site has to pay that difference too. A removed host atom goes to a reservoir at either of two limits. Each is where the host meets that pure element (body-centred cubic Nb; diamond-cubic Si) or, if that comes first, where the other element's vacancies cost nothing. Each method has its own limits, which are named as in r²SCAN. These are outer bounds, which ignore antisites, the host's other compounds and any that the guest would form. A relaxation volume is by how much the defect would swell the crystal at a fixed shape (which the bulk modulus also assumes), and directions are on the conventional cell's three axes.", "known_errors": "Against measurements, the main method's activation energies with equilibrium vacancies, taken at a pure element's chemical potential or midway between the two and not at these records' narrower limits, were 51% off on average (2.25 eV, and at worst 101% too high, for Mo in MoSi₂) for 10 cases in TiC, ZrC, NbC, NiAl, MoSi₂, TiSi₂, CoSi₂ and TiN, and 9 were too high. That misses our mark for the values. The other functionals erred alike. The cell's size and the search's limits explain a part. The rest, which wasn't tested, is probably that real samples are off stoichiometry, and diffuse by clusters of defects or along boundaries. So diffusion in a real film may be many decades faster. The barrier wasn't checked apart from the other terms. In tests, a final mesh 1.6 times as dense moved 9 barriers by 0.01 eV on average (0.4% of their size, and 0.03 eV at most), and 21 vacancies' formation energies by 0.03 eV on average (1.4% of their size, and 0.13 eV at most). Cells of twice the size moved 14 barriers by 0.09 eV on average (3.0% of their size, and 0.39 eV at most), and 12 vacancies' formation energies by 0.07 eV on average (2.3% of their size, and 0.29 eV at most). VASP in our DFT code's place moved 7 barriers by 0.01 eV on average (0.3% of their size, and 0.02 eV at most), and 4 vacancies' formation energies by 0.01 eV on average (0.3% of their size, and 0.02 eV at most). The search can miss a lower path or form. Of 53 routes that a test searched again, twice as hard and with other potentials, 4 ended with a saddle or a resting form over 0.1 eV lower, and 2 with one that much higher, by up to 23% of the barrier. Binding energies are less sure in proportion. The denser mesh moved 7 of them by 0.03 eV on average (9% of their size, and 0.06 eV at most), and the larger cells moved 10 by 0.04 eV (10%, and 0.14 eV at most).", "host": {"name": "NbSi₂", "structure": "CrSi₂ type", "space_group": "P6_222 (180)", "r²SCAN lattice constants, Å": [4.795, 4.795, 6.582], "r²SCAN bulk modulus, GPa": 185, "supercell": "162 sites, at least 13.16 Å from their images", "formation energy, eV per atom": {"r²SCAN": -0.54, "PBEsol": -0.66, "RPBE": -0.53, "optB86b-vdW": -0.53}, "r²SCAN mean Bader charges, e": {"Nb": 0.9, "Si": -0.45}, "r²SCAN chemical potentials, in eV from the pure elements'": {"Nb-rich": {"Nb": 0.0, "Si": -0.8}, "Si-rich": {"Nb": -1.61, "Si": 0.0}}}, "values": {"migration barrier, eV": {"r²SCAN": 1.25, "PBEsol": 1.09, "RPBE": 1.06, "optB86b-vdW": 1.01}, "vacancy's formation energy, eV": {"against pure Si": {"r²SCAN": 2.43, "PBEsol": 2.77, "RPBE": 2.29, "optB86b-vdW": 2.43}, "Nb-rich": {"r²SCAN": 1.63, "PBEsol": 1.78, "RPBE": 1.5, "optB86b-vdW": 1.63}, "Si-rich": {"r²SCAN": 2.43, "PBEsol": 2.77, "RPBE": 2.29, "optB86b-vdW": 2.43}}, "activation energy with equilibrium vacancies, eV": {"Nb-rich": {"r²SCAN": 2.11, "PBEsol": 2.3, "RPBE": 1.96, "optB86b-vdW": 2.08}, "Si-rich": {"r²SCAN": 2.92, "PBEsol": 3.29, "RPBE": 2.75, "optB86b-vdW": 2.88}}, "binding energy of the lowest pair, eV": {"r²SCAN": 0.77, "PBEsol": 0.57, "RPBE": 0.6, "optB86b-vdW": 0.56}, "activation energy at a fixed concentration of vacancies, eV": {"r²SCAN": 0.48, "PBEsol": 0.52, "RPBE": 0.46, "optB86b-vdW": 0.45}, "r²SCAN binding energy of a pair 5.47 Å apart, partly with the quicker settings, eV": -0.03, "the path's highest hop that moves the guest": {"in which": "an atom of Si moves 2.63 Å and the guest moves 1.18 Å", "its top over the lowest pair, eV": {"r²SCAN": 1.25, "PBEsol": 1.09, "RPBE": 1.06, "optB86b-vdW": 1.01}}, "directions": "That barrier is for travel along [0 0 1] or any equivalent. A vacancy that goes further than 5.5 Å from the guest wasn't tried, and might open more directions at that barrier.", "migration barrier in all three dimensions (an upper bound), eV": {"r²SCAN": 1.46, "PBEsol": 1.35, "RPBE": 1.32, "optB86b-vdW": 1.29}, "agreement": "r²SCAN, PBEsol, RPBE and optB86b-vdW put the migration barrier from 1.01 to 1.25 eV, a spread of 19% of r²SCAN's value."}, "rates": {"about": "Each is log₁₀ of a rate in s⁻¹, as ν exp(−E/kT) with that functional's energy. ν is 4.2 THz, the frequency in a sine-shaped well of the limiting hop's r²SCAN height, length and mass. That leaves out the entropy and the number of equivalent hops, which can add two or more decades, and an error of 0.1 eV is 0.75 decades at 400 °C.", "one pair's passages over the highest saddle": {"100 °C": {"r²SCAN": -4.3, "PBEsol": -2.1, "RPBE": -1.7, "optB86b-vdW": -1.0}, "400 °C": {"r²SCAN": 3.3, "PBEsol": 4.5, "RPBE": 4.7, "optB86b-vdW": 5.1}, "800 °C": {"r²SCAN": 6.7, "PBEsol": 7.5, "RPBE": 7.7, "optB86b-vdW": 7.9}}}, "the lowest form, in r²SCAN": {"form": "The guest lies off the sites, 1.32 Å from the nearest. Empty sites: Si (1.3 Å from the guest), Si (1.3 Å from the guest).", "guest's nearest atoms' distances, Å": {"Si": [2.51, 2.51, 2.52, 2.52], "Nb": [2.58, 2.59, 3.22, 3.22, 3.22, 3.22]}, "guest's Bader charge, e": -0.78, "guest's Bader volume, Å³": 19.2, "guest's moment, μB": 0.0, "relaxation volume, Å³": 0.1, "atoms around the guest (x y z from it, Å)": "Si 1.16 -0.70 -2.12; Si -1.16 0.70 -2.12; Si -0.02 1.35 2.13; Si 0.02 -1.35 2.13; Nb 1.29 -2.24 0.00; Nb -1.29 2.24 0.01; Nb -1.16 -2.08 -2.16; Nb 1.16 2.08 -2.16; Nb 2.38 -0.03 2.17; Nb -2.38 0.03 2.17"}, "the highest saddle, in r²SCAN": {"on a hop in which": "an atom of Si moves 2.63 Å and the guest moves 1.18 Å", "guest's nearest atoms' distances, Å": {"Si": [2.41, 2.51, 2.55, 2.75, 2.79, 3.1], "Nb": [2.68, 2.73, 2.74, 2.79, 2.95]}, "guest's Bader charge, e": -0.96, "guest's Bader volume, Å³": 17.1, "guest's moment, μB": 0.0, "relaxation volume, Å³": 4.3, "atoms around the guest (x y z from it, Å)": "Si -2.10 -0.69 -0.97; Si -1.06 0.69 2.17; Si 0.08 -1.31 -2.19; Nb 0.11 1.48 -2.22; Nb 0.10 -2.73 0.01; Nb 1.36 -0.62 2.29; Si 2.47 -1.21 -0.01; Si 0.16 2.78 0.05; Nb -2.32 1.56 0.08; Nb 2.55 1.48 0.02; Si -1.05 -1.90 2.20; Si 2.57 0.06 -2.18; Si 1.32 2.20 2.21"}, "path": {"about": "Energies here are r²SCAN's with the quicker settings, over form A, which is the lowest with the final ones. These hops can be repeated without end, and each round advances the guest by 2.19 Å along [0 0 1] on average.", "forms": {"A": {"energy, eV": 0.0, "form": "The guest lies off the sites, 1.32 Å from the nearest. Empty sites: Si (1.3 Å from the guest), Si (1.3 Å from the guest)."}, "B": {"energy, eV": 0.47, "form": "The guest is on a site of Si, 0.23 Å from its centre. Empty site: Si (2.9 Å from the guest)."}, "C": {"energy, eV": 0.52, "form": "The guest is on a site of Si, 0.22 Å from its centre. Empty site: Si (2.3 Å from the guest)."}}, "hops": [{"from": "A", "to": "B", "in which": "an atom of Si moves 2.63 Å and the guest moves 1.18 Å", "top, eV": 1.25}, {"from": "B", "to": "C", "in which": "an atom of Si moves 2.66 Å", "top, eV": 0.89}, {"from": "C", "to": "C", "in which": "the guest moves 2.12 Å", "top, eV": 0.77}, {"from": "C", "to": "B", "in which": "an atom of Si moves 2.66 Å", "top, eV": 0.89}, {"from": "B", "to": "A", "in which": "an atom of Si moves 2.63 Å and the guest moves 1.18 Å", "top, eV": 1.25}]}, "run_times": ["r²SCAN relaxation of the perfect supercell, in our DFT code (162 atoms): 75 s on 16 vCPUs (AMD EPYC).", "r²SCAN single points at the full cutoff, on the fine mesh with a search for lower electronic states, and on the coarse mesh, in our DFT code, 7 runs (161 to 162 atoms): 35 to 50 s each on one H100.", "single points in PBEsol, RPBE, optB86b-vdW, in our DFT code, 4 runs (161 to 162 atoms): 12 to 31 s each on one H100.", "relaxations of a reference crystal or molecule in each functional, in our DFT code, 8 runs (1 to 9 atoms): 4 to 49 s each on 8 vCPUs (AMD EPYC, AMD EPYC 9755).", "a search for forms and paths with the learned potential PET-OMat-S 1.0, which only proposes structures (161 atoms): 677 s on 8 vCPUs (AMD EPYC).", "a stretch of the search for the lowest path, which is many r²SCAN relaxations and elastic bands, in our DFT code (161 atoms): 261 s on one H100.", "a search for single sites' forms with the learned potential PET-OMat-S 1.0, which only proposes structures, 2 runs (161 to 162 atoms): 65 to 357 s each on 4 vCPUs (AMD EPYC).", "r²SCAN relaxations of one site, in our DFT code, 2 runs (161 to 162 atoms): 414 to 742 s each on 8 vCPUs (AMD EPYC, AMD EPYC 9755)."]}